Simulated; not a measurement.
{"formula": "FePd7", "space_group": "I4/mmm", "property": "surface energy and work function", "of": {"face": "(1 0 1)", "termination": "half a plane of Fe, with Pd at 0.46 Å beneath it as cut"}, "method": {"name": "r²SCAN on a slab", "program": "dft", "known_error": "In our r²SCAN tests on four faces of Fe and Ni, work functions were 0.25 to 1.0 eV too low, and Fe's mean surface energy matched measurement; other magnets' are untested."}, "notes": ["The slab was started in the crystal's magnetic order, and no other was tried at the face.", "The surface stress is rough: in our test on one face of a metal, it went from 0.8 to 1.9 N/m with the mesh and the thickness.", "The moments are sizes, for each element's outermost atoms, however deep those lie. Each is within a sphere whose radius is about 0.4 of its atom's shortest bond, so a change in that bond at the face changes the value by that alone.", "The cut leaves half of one plane on each side, and a face that ends in a whole plane can have very different values.", "The cut breaks 38.6 Pd–Pd (2.70 to 2.81 Å) and 19.3 Fe–Pd (2.70 to 2.75 Å) bonds per nm², for the two new faces together.", "The slab is bare and stoichiometric. A learned potential (PET-OMat) chose its cut and starting positions, from which r²SCAN relaxed it. A reconstruction may have been missed, and no other thickness was tried.", "The remaining notes are on the crystal's structure and ground state.", "r²SCAN puts the magnetic metals Cr, Fe and Co too low in energy beside many of their compounds, so one that has been made can seem unstable, most of all where that element is among its competing phases.", "r²SCAN can give a metal moments that are too large, or that the real one lacks, and can choose the wrong order."], "values": {"surface_energy_J_per_m2": 1.93, "work_function_eV": 4.67, "tensile_surface_stress_averaged_over_directions_N_per_m": 1.6, "outer_atoms_move_out_from_slab_middle_A": {"Fe": -0.31}, "moment_within_spheres_of_topmost_atoms_μB": {"Fe": 3.54, "Pd": 0.28}, "their_moment_within_spheres_in_the_crystal_μB": {"Fe": 3.58, "Pd": 0.37}}, "structure": {"cell": {"a": 3.892, "c": 15.489}, "sites": [["Fe", "2a", 0, 0, 0], ["Pd", "2b", 0, 0, 0.5], ["Pd", "4e", 0, 0, 0.2511], ["Pd", "8g", 0, 0.5, 0.1205]], "relaxed_in": "r²SCAN", "starting_structure": "a calculated one from the Alexandria database", "slab": {"atoms": 48, "thickness_A": 11.3, "surface_cell": {"a": 3.89, "b": 15.97, "gamma": 90.0}}}, "ground_state": {"method": "r²SCAN", "program": "dft", "energy_above_hull_meV_per_atom": 5, "magnetic_order": "ferromagnetic"}, "notes_on_the_results": {"notes": ["Another cut of this face gives 1.89 J/m², as the mean of its two sides.", "Another cut of this face gives 1.91 J/m², as the mean of its two sides."]}, "run_times": {"this_property": ["The learned potential PET-OMat, first guess at the structure, which DFT may not use (8 atoms): 17 s on 4 vCPUs (AMD EPYC).", "The learned potential PET-OMat, screening and relaxations of candidate slabs, 3 runs (at most 96 atoms): from 36 s (1 face) to 2.9 min (14 faces) on 16 vCPUs (AMD EPYC), summing to 4.2 min.", "r²SCAN relaxation in a fixed cell (40 atoms, 28 k-points, spin-polarised, cell with vacuum, 4 steps): 78 s on 16 vCPUs (AMD EPYC).", "r²SCAN relaxation in a fixed cell (16 atoms, 100 k-points, spin-polarised, cell with vacuum, 4 steps): 2.4 min on 4 vCPUs (Intel Xeon Platinum 8488C).", "r²SCAN single point (40 atoms, 60 k-points, spin-polarised, cell with vacuum): 1.8 min on 16 vCPUs (AMD EPYC).", "r²SCAN single point (8 atoms, 1,740 k-points, spin-polarised): 8 s on one H100 GPU.", "r²SCAN single point, 2 runs (spin-polarised): 99 s (16 atoms, 196 k-points, cell with vacuum) and 3.4 min (8 atoms, 1,764 k-points) on 4 vCPUs (Intel Xeon).", "r²SCAN relaxation in a fixed cell, 3 runs (spin-polarised, cell with vacuum, 4 steps): from 1.9 min (48 atoms, 30 k-points) to 2.1 min (24 atoms, 50 k-points) on 16 vCPUs (AMD EPYC), summing to 6.2 min.", "r²SCAN single point, 5 runs (spin-polarised): from 61 s (8 atoms, 1,764 k-points) to 3.6 min (48 atoms, 56 k-points, cell with vacuum) on 16 vCPUs (AMD EPYC), summing to 10 min.", "Together these used 6.9 vCPU-hours and 8 s of an H100.", "These runs were for 5 cuts of its faces together."]}}